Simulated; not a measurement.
{"formula": "NiRuAs4", "space_group": "P2/m", "property": "orbital make-up of the electronic states", "method": {"name": "r²SCAN, with Löwdin's projections of the states", "program": "our DFT code", "known_error": "In our tests on 61 crystals, our DFT code and VASP agreed within 0.05 eV on a centre and 1 point on a share nine times in ten, but another choice of orbitals often changes a share by 10 to 60% of itself, and typically moves a centre by 0.1 eV, or by 0.3 for an early metal's d and 0.7 for a metal's p."}, "notes": ["Our DFT code projects the states on free atoms' orbitals, made orthogonal by Löwdin's method, and our own script averages over energy, so counts and shares are approximate.", "A shell's centre is the mean energy of the middle 80% of its filled states, over all its element's atoms, and its marks are the means around their 10% and 90% points. Its count includes its share of the bonds, so a formally empty shell has one too.", "Energies are from the Fermi level, and states are counted down to −12 eV, or −17 for As 4s and As 4p. A shell may have gaps between its marks, so its centre is a mean and needn't be a level. Weight in a distant band can pull a mark far out, and the centre too.", "Densities of states are of both spins, and are converged to about 5%, except beside narrow peaks and in dips. Those at the Fermi level are averaged over about 0.1 eV, so beside a steep edge they take in its tail.", "The rest of the states lies in shells that aren't named, such as most elements' outer s, or in no orbital, as between the atoms. Most metals' empty p shells aren't projected on, so their neighbours' counts and shares take in part of that weight."], "caution": "The crystal's structure or ground state is in some doubt; see the notes after the results.", "values": {"filled_shells": {"Ni 3d": {"electrons_per_atom": 8.7, "centre_eV": -2.95, "lower_mark_eV": -4.5, "upper_mark_eV": -1.8}, "Ru 4d": {"electrons_per_atom": 7.3, "centre_eV": -2.94, "lower_mark_eV": -5.6, "upper_mark_eV": -1.2}, "As 4s": {"electrons_per_atom": 1.7, "centre_eV": -11.48, "lower_mark_eV": -13.7, "upper_mark_eV": -6.6}, "As 4p": {"electrons_per_atom": 3.4, "centre_eV": -3.99, "lower_mark_eV": -7.8, "upper_mark_eV": -1.4}}, "states_at_the_fermi_level_per_eV_per_atom": 0.31, "mean_states_per_eV_per_atom_in_ranges_from_the_fermi_level": {"−1.5 to 0 eV": 0.35, "−0.3 to 0 eV": 0.31, "0 to 0.3 eV": 0.31, "0 to 1.5 eV": 0.47}, "shares_at_the_fermi_level_percent": {"As 4p": 43, "Ru 4d": 31, "Ni 3d": 16, "As 4s": 7, "the rest": 3}, "states_at_the_fermi_level_per_eV_per_atom_of_its_element": {"Ni 3d": 0.3, "Ru 4d": 0.58, "As 4s": 0.032, "As 4p": 0.2}}, "structure": {"cell": {"a": 5.196, "b": 3.189, "c": 6.025, "beta": 90.07}, "sites": [["Ni", "1a", 0, 0, 0], ["Ru", "1h", 0.5, 0.5, 0.5], ["As", "2m", 0.1751, 0, 0.6364], ["As", "2n", 0.3117, 0.5, 0.1277]], "relaxed_in": "r²SCAN", "starting_structure": "a calculated one, made by putting other elements into a structure from the Materials Project or the Crystallography Open Database and relaxing it with the learned potential PET-OMat"}, "ground_state": {"method": "r²SCAN", "program": "our DFT code", "energy_above_hull_meV_per_atom": 42, "magnetic_order": "ferromagnetic", "kind_of_order_is_decided_in_this_method": false}, "notes_on_the_results": {"notes": ["Within 1.5 eV of the Fermi level the density of states, per eV and atom and averaged over about 0.1 eV, is highest (1.02) at the lower end of that range. Within 1.5 eV of the Fermi level it is lowest (0.12) at −0.60 eV.", "The remaining notes are on the crystal's structure and ground state.", "The magnetic order is undecided, since the lowest states are too close to rank with confidence. DFT often gives a metal weak moments that the real one lacks, so this one's may not be real.", "The ground state leaves out spin–orbit coupling, which is strong on Ru, and can change or remove the moments, and with them the order and any gap."]}, "run_times": {"this_property": ["Our DFT code, r²SCAN single point with density of states (6 atoms, 462 k-points, 3,003-point k-mesh for the density of states, spin-polarised): 56 s on 16 vCPUs (AMD EPYC)."]}}